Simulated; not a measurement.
{"formula": "Au2SnF8", "space_group": "P-1", "property": "surface energy and band edges", "of": {"face": "(1 -1 1)", "termination": "F, with F at 0.38 Å and AuF at 0.82 Å beneath it as cut"}, "method": {"name": "r²SCAN+rVV10 on a slab, with HSE06 for the band edges that are marked so", "program": "dft", "known_error": "In our tests on ten faces, ionisation energies were on average 0.4 eV off in HSE06 and 0.8 in r²SCAN, and up to 1.1 and 1.7 too low (MgO), and seven faces' affinities 0.3 and 0.4 eV off on average, and up to 0.9 and 1.2; the surface energy is untested."}, "notes": ["The band edges are the crystal's own, and leave out the face's states in the gap.", "Layers, chains or molecules can stay where the learned potential left them, with forces under the limit, so the outer atoms' moves are unsure.", "The cut breaks 3.9 Sn–F (2.01 Å) bonds per nm², besides 3.9 Au–F (2.73 Å) contacts, for the two new faces together.", "The slab is bare and stoichiometric. A learned potential (PET-OMat) chose its cut and starting positions, from which r²SCAN+rVV10 relaxed it, with its middle held. A reconstruction may have been missed.", "The remaining notes are on the crystal's structure and ground state.", "In our tests on compounds of Rh, Ir, Pd, Pt or Au with oxygen or a halogen, the gap in r²SCAN+rVV10 was typically 30 to 50% narrower than HSE06's, which may itself be too wide.", "With spin–orbit coupling a gap in r²SCAN+rVV10 is usually too narrow, so it needn't be nearer the real one than the gap without."], "caution": "Some of these results are doubtful; see the notes after them.", "structure": {"cell": {"a": 5.031, "b": 5.66, "c": 6.013, "alpha": 93.98, "beta": 107.46, "gamma": 104}, "sites": [["Au", "2i", 0.244, 0.6529, 0.582], ["Sn", "1a", 0, 0, 0], ["F", "2i", 0.1958, 0.7604, 0.8882], ["F", "2i", 0.2004, 0.2378, 0.8541], ["F", "2i", 0.3129, 0.5629, 0.2979], ["F", "2i", 0.3356, 0.0833, 0.3023]], "relaxed_in": "r²SCAN+rVV10", "starting_structure": "a calculated one from the Alexandria database", "slab": {"atoms": 77, "thickness_A": 21.6, "surface_cell": {"a": 7.97, "b": 6.6, "gamma": 105.1}}}, "values": {"surface_energy_J_per_m2": 0.56, "ionisation_energy_eV": 9.04, "electron_affinity_eV": 7.11, "ionisation_energy_hse06_eV": 9.87, "electron_affinity_hse06_eV": 6.76, "gap_at_face_eV": 1.54, "filled_surface_states_above_valence_top_eV": 0.4, "tensile_surface_stress_averaged_over_directions_N_per_m": 1.3, "outer_atoms_move_out_from_slab_middle_A": {"F": -0.23}}, "ground_state": {"method": "r²SCAN+rVV10", "program": "dft", "energy_above_hull_meV_per_atom": 23, "magnetic_order": "none"}, "notes_on_the_results": {"notes": ["Relaxing moves F atoms by up to 1.5 Å, so the values are of a face that has rearranged, and may no longer end as it was cut.", "The values leave out spin–orbit coupling, which takes the crystal's gap from 1.93 to 1.81 eV, and can move both band edges.", "Another cut of this face gives 0.54 J/m²."]}, "run_times": {"this_property": ["The learned potential PET-OMat, first guess at the structure, which DFT may not use (11 atoms): 10 s on 4 vCPUs (Intel Xeon).", "The learned potential PET-OMat, screening and relaxations of candidate slabs, 2 runs (at most 128 atoms): 2.4 min (1 face) and 6.0 min (15 faces) on 16 vCPUs (AMD EPYC).", "r²SCAN+rVV10 relaxation in a fixed cell, 6 runs (cell with vacuum): from 88 s (55 atoms, 12 k-points, 3 steps) to 6.2 min (55 atoms, 9 k-points, 12 steps) on 16 vCPUs, summing to 19 min.", "r²SCAN+rVV10 single point, 9 runs (cell with vacuum): from 19 s (33 atoms, 6 k-points) to 1.7 min (77 atoms, 12 k-points) on 16 vCPUs, summing to 7.4 min.", "r²SCAN+rVV10 single point, 2 runs (11 atoms): 9 s (96 k-points) and 26 s (72 k-points) on 4 vCPUs.", "r²SCAN+rVV10 single point with band energies, 3 runs (12 k-points, cell with vacuum): from 1.8 min (55 atoms, bands at 29 k-points) to 3.4 min (77 atoms, bands at 20 k-points) on 16 vCPUs, summing to 7.6 min.", "r²SCAN+rVV10 single point with band energies, 2 runs (11 atoms, bands at 1 k-point): 11 s (48 k-points) and 15 s (75 k-points) on 4 vCPUs.", "HSE06 single point with band energies (11 atoms, 75 k-points, bands at 6 k-points): 68 s on 16 vCPUs (AMD EPYC).", "HSE06 single point, 3 runs (cell with vacuum): from 3.0 min (33 atoms, 6 k-points) to 19 min (55 atoms, 4 k-points) on 16 vCPUs, summing to 32 min.", "Together these used 20 vCPU-hours.", "These runs were for 3 cuts of its faces together."]}}